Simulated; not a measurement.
{"material": "P2₁/m Pt₆Si₅(001) on P4/mmm TiAlN₂(001) [rock salt (100)]", "family": "joints between two conductors", "design": {"substrate": "TiAlN2", "film": "Pt6Si5", "fit": 1}, "method": "One abrupt interface between two stoichiometric slabs in vacuum, at 0 K, with the film strained to the substrate. Indices are on the axes of each space group's standard setting. Each crystal was relaxed beforehand in r²SCAN+rVV10 in VASP. The learned potential PET-MAD ranked its faces and endings, and with D3 chose the arrangement, and but for magnetic metals and some other magnets set the film's thinning and inner displacements and each slab's far face, which DFT holds as they are. r²SCAN+rVV10 in our DFT code (PAW, 480 eV, dipole correction) relaxed up to 6 Å on each side of the interface, and the same atoms of each slab alone, for up to three pairs of endings. The values are those of the pair with the highest work of separation less the cost of its two cuts, which is the potential's less what the bare slabs gain in DFT.", "check_against_measurements": {"summary": "The works were compared with published values for 30 pairs. The 6 pairs of solid elements, whose values rest on estimated surface energies, were 0.27 J/m² off (root mean square), but the 24 of a metal on a carbide, nitride or boride, mostly measured as liquid drops and then raised by 28% (the median by which the solid metals' calculated surface energies exceed their liquids' measured surface tensions), were 1.3 J/m² too high on average, and their differences hardly beat predicting none (1.15 against 1.26 J/m²). The work functions of 41 faces, nearly all of elements, were 0.31 eV off, and 0.11 eV too low on average. Works between other compounds, and the distance, are unchecked. About a fifth of the library was added after this comparison: most of its magnets, ordered alloys and semimetals, every crystal of over 24 atoms, and those with Pr, Nd or a noble gas.", "properties": {"work of separation": {"bar": "missed, with an error in a change of 1.18 J/m², against a bar of 0.45 and 1.44 for predicting no change", "least_change_taken_as_resolved": "1.45 J/m²"}, "contact potential": {"bar": "missed, with an error in a change of 0.41 eV, against a bar of 0.30 and 0.82 for predicting no change", "least_change_taken_as_resolved": "0.45 eV"}}}, "warnings": ["Under this face, TiAlN₂'s ordered cell has planes with unlike shares of Al and Ti, where a random alloy's are alike. So its bare levels and the values belong to this ordering and ending, and needn't be the alloy's.", "TiAlN₂ is a small ordered cell, which stands for a crystal whose mixed atoms are usually disordered.", "Nothing tests how far the two crystals would react in time, or whether this interface could be grown. Other faces, endings or oxygen contents can give very different values."], "substrate": {"formula": "TiAlN2", "space_group": "P4/mmm", "lattice_lengths_A": [2.923, 2.923, 4.207], "face": "(001)", "cells_in_the_ending": 1, "outer_planes_before_relaxing": "TiN, AlN at 2.1 Å", "on_the_relaxed_bare_face": "each element's outermost atom lies at a depth of 0.0 Å for N, 0.0 Å for Ti and 2.1 Å for Al", "bare_work_function_eV": 1.67}, "film": {"formula": "Pt6Si5", "space_group": "P2_1/m", "lattice_lengths_A": [6.174, 3.518, 15.455], "face": "(001)", "cells_in_the_ending": 1, "outer_planes_before_relaxing": "PtSi, Pt at 0.4 Å, Pt at 2.0 Å, PtSi at 2.3 Å", "on_the_relaxed_bare_face": "each element's outermost atom lies at a depth of 0.0 Å for Si and 0.2 Å for Pt", "note": "The lattice lengths are the unstrained crystal's, and the bare levels the strained film's.", "bare_work_function_eV": 5.14}, "fit": "5 cells of Pt₆Si₅(001) on 12 of TiAlN₂(001), with [120] along [130], in 102.6 Å² and 254 atoms; the film is strained by −1.2% and −4.5% in the plane and +2.6% along its normal", "values": {"work_of_separation_J_per_m2": 2.73, "shortest_distance_across_A": 2.44, "contact_potential_eV": 3.47}, "standard_errors": {"work_of_separation_J_per_m2": 0.03, "contact_potential_eV": 0.05, "shortest_distance_across_A": 0.03}, "definitions": {"work_of_separation_J_per_m2": "The energy to part the interface into two relaxed slabs, with the film still strained.", "shortest_distance_across_A": "The shortest distance between an atom of the substrate and one of the film.", "contact_potential_eV": "The film's work function less the substrate's, on the bare faces that join.", "standard_errors": "Rough allowances for tied endings, a field in a slab, charge in r²SCAN's bands or a semimetal's gap on the k-mesh. They aren't statistical, and leave out the method's own error."}, "search": ["the learned potential PET-MAD, with D3's dispersion, relaxed 48 placings of 6 pairs of endings, and has a work of separation of 2.58 J/m² for this one", "TiAlN₂ ends, before relaxing and in one cell of its face, in TiN, AlN at 2.1 Å", "Pt₆Si₅ ends, before relaxing and in one cell of its face, in PtSi, Pt at 0.4 Å, Pt at 2.0 Å, PtSi at 2.3 Å", "TiAlN₂'s indices are on its ordered cell's axes, and its (001) is the (100) face of its parent rock salt"], "other_endings": ["in the same DFT with Pt₆Si₅ ending in Pt, PtSi at 0.4 Å, Si at 1.7 Å, PtSi at 2.6 Å, which ranks 0.05 J/m² behind: contact potential +3.57 eV and work of separation 2.66 J/m², with a bare work function of 5.24 eV for Pt₆Si₅ and Pt–Ti nearest across (its joined cell's furthest atom, of Ti, moved 0.53 Å)", "in the same DFT with Pt₆Si₅ ending in Si, PtSi at 0.8 Å, Pt₂ at 2.5 Å, which ranks 0.33 J/m² behind: contact potential +3.23 eV and work of separation 2.41 J/m², with a bare work function of 4.91 eV for Pt₆Si₅ and Si–N nearest across (its joined cell's furthest atom, of Si, moved 0.53 Å)", "another pair of endings ties with the first, in this ranking or in the potential's alone, so its values could have come first"], "bonding": "shortest distance across 2.44 Å (Pt–Ti, the film's atom first); contacts within 1.17 times their covalent radii and 0.7 Å of both atoms' shortest: Pt–Ti 13.7 per nm² at 2.44–3.15 Å, Si–Ti 4.9 per nm² at 2.65–3.09 Å", "structure": {"cell_A": [[2.923, 8.77, 0.0], [-11.694, 0.0, 0.0], [0.0, 0.0, 40.96]], "symbols": "Al N Ti N Al N Ti N Al N Ti N Al N Ti N Al N Ti N Al N Ti N Al N Ti N Al N Ti N Al N Ti N Al N Ti N Al N Ti N Al N Ti N Al N Ti N Al N Ti N Al N Ti N Al N Ti N Al N Ti N Al N Ti N Al N Ti N Al N Ti N Al N Ti N Al N Ti N Al N Ti N Al N Ti N Al N Ti N Al N Ti N Al N Ti N Al N Ti N Al N Ti N Al N Ti N Al N Ti N Al N Ti N Al N Ti N Al N Ti N Al N Ti N Al N Ti N Si Pt Si Pt Pt Si Si Pt Pt Si Si Pt Pt Si Pt Si Pt Si Pt Pt Si Pt Si Pt Si Pt Pt Si Si Pt Pt Si Si Pt Pt Si Pt Si Pt Si Pt Pt Si Pt Si Pt Si Pt Pt Si Si Pt Pt Si Si Pt Pt Si Pt Si Pt Si Pt Pt Si Pt Si Pt Si Pt Pt Si Si Pt Pt Si Si Pt Pt Si Pt Si Pt Si Pt Pt Si Pt Si Pt Si Pt Pt Si Si Pt Pt Si Si Pt Pt Si Pt Si Pt Si Pt Pt Si Pt", "substrate_atoms": 144, "positions_from_the_learned_potential_A": [[-8.77, 0.0, 6.9], [-7.31, 1.46, 6.81], [-7.31, 1.46, 8.97], [-5.85, 8.77, 8.97], [-8.77, 0.0, 11.05], [-7.31, 1.46, 11.05], [-7.31, 1.46, 13.15], [-5.85, 8.77, 13.11], [-5.84, 8.74, 15.27], [-7.31, 1.45, 15.2], [-7.28, 1.42, 17.33], [-5.84, 8.75, 17.23], [-8.77, 2.93, 6.9], [-7.31, 4.39, 6.81], [-7.31, 4.38, 8.97], [-8.77, 2.92, 8.97], [-8.77, 2.92, 11.05], [-7.31, 4.39, 11.05], [-7.31, 4.39, 13.15], [-8.77, 2.92, 13.11], [-8.78, 2.95, 15.21], [-7.3, 4.38, 15.18], [-7.3, 4.36, 17.39], [-8.77, 2.94, 17.11], [-8.77, 5.85, 6.9], [-7.31, 7.31, 6.81], [-7.31, 7.31, 8.97], [-8.77, 5.85, 8.97], [-8.77, 5.85, 11.05], [-7.31, 7.31, 11.05], [-7.31, 7.31, 13.15], [-8.77, 5.85, 13.1], [-8.78, 5.84, 15.28], [-7.32, 7.32, 15.19], [-7.29, 7.3, 17.52], [-8.78, 5.85, 17.2], [-5.85, 0.0, 6.9], [-4.39, 1.46, 6.81], [-4.39, 1.46, 8.97], [-2.92, 8.77, 8.97], [-5.85, 0.0, 11.05], [-4.39, 1.46, 11.05], [-4.38, 1.46, 13.15], [-2.92, 8.77, 13.11], [-5.83, 0.0, 15.24], [-4.39, 1.47, 15.16], [-4.36, 1.45, 17.64], [-5.84, 0.02, 17.17], [-5.85, 2.93, 6.9], [-4.39, 4.39, 6.81], [-4.39, 4.38, 8.97], [-5.85, 2.92, 8.97], [-5.85, 2.92, 11.05], [-4.39, 4.39, 11.05], [-4.38, 4.38, 13.15], [-5.85, 2.92, 13.11], [-5.83, 2.91, 15.25], [-4.38, 4.38, 15.2], [-4.38, 4.41, 17.35], [-5.84, 2.89, 17.19], [-5.85, 5.85, 6.9], [-4.39, 7.31, 6.81], [-4.39, 7.31, 8.97], [-5.85, 5.85, 8.97], [-5.85, 5.85, 11.05], [-4.39, 7.31, 11.05], [-4.39, 7.31, 13.15], [-5.85, 5.85, 13.11], [-5.86, 5.87, 15.23], [-4.38, 7.31, 15.19], [-4.35, 7.3, 17.54], [-5.87, 5.85, 17.14], [-2.92, 0.0, 6.9], [-1.47, 1.46, 6.81], [-1.46, 1.46, 8.97], [-0.0, 8.77, 8.97], [-2.92, 0.0, 11.05], [-1.46, 1.46, 11.05], [-1.46, 1.46, 13.15], [0.0, 8.77, 13.11], [-2.93, 0.02, 15.23], [-1.46, 1.46, 15.19], [-1.45, 1.48, 17.43], [-2.94, 0.01, 17.12], [-2.92, 2.93, 6.9], [-1.47, 4.39, 6.81], [-1.46, 4.38, 8.97], [-2.92, 2.92, 8.97], [-2.92, 2.92, 11.05], [-1.46, 4.39, 11.05], [-1.46, 4.38, 13.16], [-2.92, 2.92, 13.11], [-2.94, 2.89, 15.27], [-1.47, 4.38, 15.2], [-1.45, 4.37, 17.35], [-2.93, 2.92, 17.22], [-2.92, 5.85, 6.9], [-1.47, 7.31, 6.81], [-1.46, 7.31, 8.97], [-2.92, 5.85, 8.97], [-2.92, 5.85, 11.05], [-1.46, 7.31, 11.05], [-1.46, 7.31, 13.15], [-2.92, 5.84, 13.11], [-2.93, 5.86, 15.22], [-1.45, 7.3, 15.18], [-1.43, 7.3, 17.36], [-2.9, 5.85, 17.15], [-0.0, 0.0, 6.9], [-10.24, 1.46, 6.81], [-10.23, 1.46, 8.97], [2.92, 8.77, 8.97], [0.0, 0.0, 11.05], [-10.23, 1.46, 11.05], [-10.23, 1.46, 13.15], [2.92, 8.77, 13.11], [-8.76, 8.76, 15.26], [-10.23, 1.45, 15.19], [-10.2, 1.49, 17.35], [-8.74, 8.77, 17.21], [-0.0, 2.93, 6.9], [1.46, 4.39, 6.81], [1.46, 4.38, 8.97], [-0.0, 2.92, 8.97], [0.0, 2.92, 11.05], [1.46, 4.39, 11.05], [1.46, 4.39, 13.15], [0.0, 2.92, 13.11], [0.01, 2.94, 15.23], [1.46, 4.4, 15.17], [-10.21, 4.35, 17.68], [0.0, 2.94, 17.15], [-0.0, 5.85, 6.9], [1.46, 7.31, 6.81], [1.46, 7.31, 8.97], [-0.0, 5.85, 8.97], [0.0, 5.85, 11.05], [1.46, 7.31, 11.05], [1.47, 7.3, 13.15], [0.0, 5.85, 13.11], [0.04, 5.83, 15.27], [1.47, 7.31, 15.21], [1.48, 7.31, 17.45], [0.01, 5.82, 17.22], [-7.99, 4.87, 34.15], [1.4, 5.43, 33.58], [-6.82, 2.72, 33.61], [-8.06, 4.95, 31.75], [-8.37, 2.04, 31.81], [1.44, 5.33, 30.96], [-7.3, 3.5, 30.04], [-8.36, 5.54, 29.05], [-8.08, 1.43, 28.99], [-9.14, 3.44, 28.01], [-9.14, 6.92, 27.12], [-8.06, 4.88, 26.3], [-8.41, 2.02, 26.2], [-9.6, 4.2, 24.58], [-9.04, 6.71, 24.58], [-8.37, 1.84, 23.77], [-9.23, 3.5, 22.37], [-8.53, 5.7, 22.22], [-6.7, 2.45, 22.03], [1.46, 5.3, 20.37], [-8.25, 2.13, 19.92], [-7.67, 4.36, 19.92], [-5.06, 6.62, 34.15], [-7.37, 7.19, 33.58], [-3.9, 4.48, 33.61], [-5.13, 6.7, 31.75], [-5.45, 3.8, 31.81], [-7.33, 7.08, 30.96], [-4.37, 5.26, 30.04], [-5.44, 7.29, 29.05], [-5.15, 3.18, 28.99], [-6.21, 5.19, 28.01], [-6.22, 8.68, 27.12], [-5.14, 6.64, 26.3], [-5.48, 3.78, 26.2], [-6.67, 5.97, 24.55], [-6.13, 8.46, 24.62], [-5.41, 3.64, 23.76], [-6.28, 5.29, 22.32], [-5.6, 7.48, 21.87], [-3.76, 4.16, 22.0], [-7.41, 7.1, 20.28], [-5.42, 3.85, 20.02], [-4.73, 6.1, 19.87], [0.78, 3.12, 34.15], [-1.52, 3.68, 33.58], [-9.75, 0.97, 33.61], [0.71, 3.19, 31.75], [-11.29, 0.29, 31.81], [-1.48, 3.57, 30.96], [-10.22, 1.75, 30.04], [0.41, 3.78, 29.05], [-8.08, 8.44, 28.99], [-0.37, 1.68, 28.01], [-0.37, 5.17, 27.12], [0.71, 3.13, 26.3], [-11.33, 0.27, 26.2], [-0.84, 2.45, 24.55], [-0.28, 4.95, 24.59], [-11.26, 0.12, 23.75], [-0.45, 1.76, 22.32], [0.23, 3.96, 22.14], [-9.6, 0.68, 22.01], [-1.37, 3.61, 20.26], [-11.3, 0.37, 19.91], [-10.51, 2.54, 19.87], [-2.14, 1.36, 34.15], [-4.45, 1.93, 33.58], [1.95, 7.99, 33.61], [-2.21, 1.44, 31.75], [0.4, 7.31, 31.81], [-4.41, 1.82, 30.96], [1.47, 8.77, 30.04], [-2.52, 2.03, 29.05], [0.69, 6.69, 28.99], [-0.37, 8.7, 28.01], [-3.3, 3.41, 27.12], [-2.22, 1.37, 26.3], [0.36, 7.28, 26.2], [-3.75, 0.71, 24.56], [-3.2, 3.2, 24.61], [0.4, 7.14, 23.78], [-3.39, 0.0, 22.33], [-2.67, 2.18, 21.87], [2.06, 7.68, 22.02], [-4.52, 1.76, 20.32], [0.4, 7.31, 20.08], [-1.87, 0.79, 19.89], [-2.14, 8.38, 34.15], [-7.37, 0.17, 33.58], [-0.98, 6.23, 33.61], [-2.21, 8.46, 31.75], [-2.52, 5.55, 31.81], [-7.33, 0.06, 30.96], [-1.45, 7.01, 30.04], [-5.44, 0.28, 29.05], [-2.23, 4.93, 28.99], [-3.29, 6.95, 28.01], [-6.22, 1.66, 27.12], [-2.22, 8.39, 26.3], [-2.56, 5.53, 26.2], [-3.77, 7.72, 24.57], [-6.12, 1.45, 24.59], [-2.52, 5.35, 23.76], [-3.39, 7.01, 22.36], [-5.64, 0.44, 22.28], [-0.84, 5.95, 22.02], [-7.21, 0.13, 20.33], [-2.48, 5.57, 19.86], [-1.83, 7.77, 19.86]], "relaxed_positions_A": [[-8.77, 0.0, 6.9], [-7.31, 1.46, 6.81], [-7.31, 1.46, 8.97], [-5.85, 8.77, 8.97], [-8.77, 0.0, 11.05], [-7.31, 1.46, 11.05], [-7.31, 1.46, 13.18], [-5.85, 8.77, 13.1], [-5.84, 8.73, 15.36], [-7.32, 1.46, 15.23], [-7.28, 1.42, 17.53], [-5.85, 8.75, 17.32], [-8.77, 2.93, 6.9], [-7.31, 4.39, 6.81], [-7.31, 4.38, 8.97], [-8.77, 2.92, 8.97], [-8.77, 2.92, 11.05], [-7.31, 4.39, 11.05], [-7.31, 4.39, 13.18], [-8.77, 2.92, 13.12], [-8.78, 2.95, 15.29], [-7.31, 4.39, 15.21], [-7.34, 4.36, 17.54], [-8.78, 2.94, 17.19], [-8.77, 5.85, 6.9], [-7.31, 7.31, 6.81], [-7.31, 7.31, 8.97], [-8.77, 5.85, 8.97], [-8.77, 5.85, 11.05], [-7.31, 7.31, 11.05], [-7.31, 7.31, 13.18], [-8.77, 5.85, 13.09], [-8.8, 5.85, 15.37], [-7.32, 7.31, 15.2], [-7.3, 7.28, 17.7], [-8.79, 5.86, 17.28], [-5.85, 0.0, 6.9], [-4.39, 1.46, 6.81], [-4.39, 1.46, 8.97], [-2.92, 8.77, 8.97], [-5.85, 0.0, 11.05], [-4.39, 1.46, 11.05], [-4.39, 1.47, 13.17], [-2.92, 8.77, 13.11], [-5.85, 0.01, 15.31], [-4.39, 1.47, 15.17], [-4.36, 1.41, 17.85], [-5.84, 0.03, 17.22], [-5.85, 2.93, 6.9], [-4.39, 4.39, 6.81], [-4.39, 4.38, 8.97], [-5.85, 2.92, 8.97], [-5.85, 2.92, 11.05], [-4.39, 4.39, 11.05], [-4.39, 4.38, 13.18], [-5.85, 2.92, 13.11], [-5.83, 2.91, 15.35], [-4.39, 4.37, 15.24], [-4.39, 4.41, 17.57], [-5.84, 2.89, 17.28], [-5.85, 5.85, 6.9], [-4.39, 7.31, 6.81], [-4.39, 7.31, 8.97], [-5.85, 5.85, 8.97], [-5.85, 5.85, 11.05], [-4.39, 7.31, 11.05], [-4.39, 7.31, 13.17], [-5.85, 5.85, 13.12], [-5.86, 5.86, 15.32], [-4.39, 7.31, 15.2], [-4.34, 7.31, 17.77], [-5.87, 5.85, 17.21], [-2.92, 0.0, 6.9], [-1.47, 1.46, 6.81], [-1.46, 1.46, 8.97], [-0.0, 8.77, 8.97], [-2.92, 0.0, 11.05], [-1.46, 1.46, 11.05], [-1.46, 1.46, 13.18], [0.0, 8.77, 13.11], [-2.92, 0.01, 15.3], [-1.46, 1.46, 15.22], [-1.45, 1.46, 17.58], [-2.93, -0.01, 17.19], [-2.92, 2.93, 6.9], [-1.47, 4.39, 6.81], [-1.46, 4.38, 8.97], [-2.92, 2.92, 8.97], [-2.92, 2.92, 11.05], [-1.46, 4.39, 11.05], [-1.46, 4.39, 13.19], [-2.92, 2.92, 13.11], [-2.95, 2.89, 15.36], [-1.47, 4.39, 15.23], [-1.45, 4.36, 17.51], [-2.94, 2.91, 17.3], [-2.92, 5.85, 6.9], [-1.47, 7.31, 6.81], [-1.46, 7.31, 8.97], [-2.92, 5.85, 8.97], [-2.92, 5.85, 11.05], [-1.46, 7.31, 11.05], [-1.46, 7.3, 13.18], [-2.93, 5.85, 13.12], [-2.94, 5.85, 15.3], [-1.46, 7.3, 15.21], [-1.44, 7.3, 17.45], [-2.91, 5.85, 17.22], [-0.0, 0.0, 6.9], [-10.24, 1.46, 6.81], [-10.23, 1.46, 8.97], [2.92, 8.77, 8.97], [0.0, 0.0, 11.05], [-10.23, 1.46, 11.05], [-10.23, 1.45, 13.18], [2.92, 8.77, 13.11], [-8.77, 8.74, 15.35], [-10.24, 1.45, 15.23], [-10.2, 1.49, 17.49], [-8.74, 8.76, 17.27], [-0.0, 2.93, 6.9], [1.46, 4.39, 6.81], [1.46, 4.38, 8.97], [-0.0, 2.92, 8.97], [0.0, 2.92, 11.05], [1.46, 4.39, 11.05], [1.46, 4.4, 13.17], [0.0, 2.92, 13.12], [0.01, 2.94, 15.31], [1.46, 4.4, 15.17], [-10.22, 4.35, 17.9], [-0.01, 2.95, 17.22], [-0.0, 5.85, 6.9], [1.46, 7.31, 6.81], [1.46, 7.31, 8.97], [-0.0, 5.85, 8.97], [0.0, 5.85, 11.05], [1.46, 7.31, 11.05], [1.47, 7.3, 13.17], [-0.0, 5.85, 13.1], [0.05, 5.83, 15.37], [1.46, 7.3, 15.21], [1.46, 7.33, 17.74], [0.01, 5.82, 17.32], [-7.96, 4.88, 34.28], [1.43, 5.44, 33.7], [-6.8, 2.73, 33.74], [-8.03, 4.95, 31.88], [-8.34, 2.05, 31.94], [1.47, 5.33, 31.08], [-7.27, 3.51, 30.17], [-8.34, 5.54, 29.17], [-8.05, 1.43, 29.12], [-9.11, 3.44, 28.14], [-9.12, 6.93, 27.25], [-8.04, 4.89, 26.42], [-8.38, 2.03, 26.33], [-9.57, 4.2, 24.71], [-9.03, 6.72, 24.71], [-8.32, 1.85, 23.89], [-9.22, 3.5, 22.48], [-8.51, 5.69, 22.37], [-6.66, 2.47, 22.17], [1.51, 5.22, 20.44], [-8.19, 2.03, 20.09], [-7.62, 4.27, 19.96], [-5.04, 6.63, 34.28], [-7.34, 7.19, 33.7], [-3.87, 4.48, 33.74], [-5.11, 6.71, 31.88], [-5.42, 3.8, 31.94], [-7.3, 7.09, 31.08], [-4.35, 5.26, 30.17], [-5.41, 7.3, 29.17], [-5.12, 3.19, 29.12], [-6.18, 5.2, 28.14], [-6.19, 8.68, 27.25], [-5.11, 6.64, 26.42], [-5.46, 3.78, 26.33], [-6.64, 6.04, 24.66], [-6.1, 8.49, 24.76], [-5.39, 3.69, 23.88], [-6.25, 5.34, 22.42], [-5.58, 7.51, 21.75], [-3.73, 4.18, 22.16], [-7.43, 6.98, 20.28], [-5.36, 3.81, 20.14], [-4.64, 6.04, 19.97], [0.81, 3.12, 34.28], [-1.49, 3.69, 33.7], [-9.72, 0.98, 33.74], [0.74, 3.2, 31.88], [-11.27, 0.3, 31.94], [-1.46, 3.58, 31.08], [-10.19, 1.76, 30.17], [0.43, 3.79, 29.17], [-8.05, 8.45, 29.12], [-0.34, 1.69, 28.14], [-0.35, 5.17, 27.25], [0.73, 3.13, 26.42], [-11.3, 0.27, 26.33], [-0.84, 2.49, 24.67], [-0.24, 4.99, 24.71], [-11.23, 0.13, 23.88], [-0.44, 1.78, 22.46], [0.24, 3.99, 22.35], [-9.58, 0.69, 22.17], [-1.21, 3.63, 20.34], [-11.26, 0.31, 20.14], [-10.42, 2.44, 19.93], [-2.11, 1.37, 34.28], [-4.42, 1.93, 33.7], [1.97, 7.99, 33.74], [-2.18, 1.45, 31.88], [0.43, 7.31, 31.94], [-4.38, 1.82, 31.08], [1.5, 8.77, 30.17], [-2.49, 2.04, 29.17], [0.72, 6.69, 29.12], [-0.34, 8.71, 28.14], [-3.27, 3.42, 27.25], [-2.19, 1.38, 26.42], [0.39, 7.29, 26.33], [-3.72, 0.77, 24.67], [-3.18, 3.23, 24.76], [0.42, 7.19, 23.9], [-3.34, 0.07, 22.45], [-2.62, 2.24, 21.8], [2.11, 7.7, 22.16], [-4.51, 1.68, 20.4], [0.52, 7.28, 20.22], [-1.81, 0.79, 19.93], [-2.11, 8.38, 34.28], [-7.34, 0.18, 33.7], [-0.95, 6.24, 33.74], [-2.18, 8.46, 31.88], [-2.5, 5.56, 31.94], [-7.3, 0.07, 31.08], [-1.42, 7.02, 30.17], [-5.41, 0.28, 29.17], [-2.2, 4.94, 29.12], [-3.26, 6.95, 28.14], [-6.19, 1.67, 27.25], [-2.19, 8.4, 26.42], [-2.53, 5.54, 26.33], [-3.76, 7.75, 24.69], [-6.08, 1.48, 24.73], [-2.48, 5.37, 23.88], [-3.4, 7.02, 22.48], [-5.6, 0.44, 22.44], [-0.81, 6.01, 22.15], [-7.04, 0.08, 20.35], [-2.39, 5.56, 20.04], [-1.69, 7.74, 19.87]], "largest_force_eV_per_A": 0.05}, "run_times": ["structure search with the learned potential PET-MAD and D3 (254 atoms): 608 s on 16 vCPUs (AMD EPYC).", "r²SCAN+rVV10 relaxation of a slab in our DFT code, 7 runs (110 to 254 atoms): 156 to 1,369 s each on 16 vCPUs (Intel Xeon).", "r²SCAN+rVV10 single point of a slab in our DFT code, 3 runs (254 atoms): 314 to 665 s each on 60 vCPUs (Intel Xeon).", "r²SCAN+rVV10 single point of a slab in our DFT code, 4 runs (110 to 144 atoms): 192 to 319 s each on 16 vCPUs (Intel Xeon)."]}